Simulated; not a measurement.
{"formula": "Ag3Zn2Al6", "space_group": "R-3m", "property": "optical response and colour of a metal", "method": {"name": "r²SCAN", "program": "dft", "known_error": "In our tests on 21 metals, its reflectance near 633 nm missed the measured one by 4 percentage points in the median, but by 19 to 28 in copper, TiN and AuAl₂, and in an earlier test by 38 in VN."}, "notes": ["The spectrum is that of independent particles, without local fields or spin–orbit coupling. The free electrons' damping isn't calculated, but taken as 0.1 eV. The transitions between bands are smeared by 0.1 eV, and their lifetimes, which would smooth peaks and dips, are left out.", "A reflectance is a flat surface's at normal incidence, and the colour is that of its mirror reflection in daylight. They and ε are means over polarisations. The film is free-standing and has that mean ε, and the sunlight is AM1.5G. The sphere is far smaller than the wavelength, and a value for a range is a mean over photon energy.", "r²SCAN puts the filled d bands of Ag too high, so any transitions from them begin too low, in a true metal by some tenths of an eV.", "The lowest plasmon is taken as the first energy at which ε₁ rises through zero with an ε₂ under 2, or under 5 if that zero is sharp. The strongest peak of energy loss can lie far higher. Over 8 eV ε₁ often grazes zero, so the plasmon can be many eV wide, and another zero could have counted. Its energy hasn't been tested against measurement."], "structure": {"cell": {"a": 2.896, "c": 72.821}, "sites": [["Ag", "3a", 0, 0, 0], ["Ag", "6c", 0, 0, 0.2719], ["Zn", "6c", 0, 0, 0.455], ["Al", "6c", 0, 0, 0.0921], ["Al", "6c", 0, 0, 0.182], ["Al", "6c", 0, 0, 0.3641]], "relaxed_in": "r²SCAN", "starting_structure": "a calculated one from the Alexandria database"}, "values": {"unscreened_plasma_energy_of_free_electrons_eV": 7.25, "least_unscreened_plasma_energy_over_polarisations_eV": 5.78, "polarisation_of_plasmon_and_onset": "across c", "lowest_plasmon_eV": 13.33, "interband_onset_eV": null, "reflectance_percent": {"450 nm": 81, "550 nm": 81, "633 nm": 83, "650 nm": 84}, "permittivity_at_633_nm": {"ε1": -31, "ε2": 22}, "interband_ε2": {"0.5 eV": 182, "0.75 eV": 78, "1 eV": 69, "1.25 eV": 62, "1.5 eV": 39, "2 eV": 21, "3 eV": 9.7, "5 eV": 2.8}, "plasmonic_quality_−ε1/ε2_at_633_nm": 1.4, "colour_CIELAB": {"L*": 92, "a*": 1, "b*": 0, "C*": 1}, "sunlight_absorbed_by_an_opaque_piece_percent": 16, "daylight_through_a_10_nm_film_percent": 13, "width_of_hyperbolic_range_eV": 0.0, "absorption_of_a_small_sphere_in_water_um2_per_um3": {"400 to 700 nm": 6.4, "700 to 1350 nm": 1.3}, "mean_interband_ε2_from_800_to_2500_nm": 75}, "ground_state": {"method": "r²SCAN", "program": "dft", "energy_above_hull_meV_per_atom": 35, "magnetic_order": "none"}, "notes_on_the_results": {"notes": ["The free electrons' plasma energy is 7.25 eV (7.9 across c and 5.8 along c). The plasmon is given for light polarised across c, where the crystal conducts best. With the transitions between bands, the lowest plasmon lies at 13.33 eV, where that polarisation's ε₁ rises through zero and ε₂, with the free electrons' part, is 0.79.", "For light polarised across c, the ε₂ of the transitions between bands is already over 1 at 0.3 eV, the lowest energy that is looked at, so no onset is given. A clear window, in which it stays under 1 just above the plasmon, is looked for only where the plasmon lies under 5 eV.", "At 633 nm, depending on the polarisation, it reflects 85% across c and 79% along c, a contrast of 6 points.", "The absorption of a small sphere of it in water has no strong, clear peak between 0.5 and 5 eV, but rises to 98 μm² per μm³ by 5 eV. The sphere's plasmon needs ε₁ near −3.5 and a small ε₂.", "From 0.86 eV to 1.16 eV, ε₁ is negative for one polarisation and positive for another. But to count as hyperbolic it has to be larger in size than ε₂ in both, and no such range is 0.05 eV wide. Within that stretch it comes nearest at 1.00 eV, where ε is −108 + 72i across c and 23 + 80i along c."]}, "run_times": {"this_property": ["r²SCAN single point with independent-particle optics (11 atoms, 484 k-points, 107 bands, k·p interpolation between the k-points): 99 s on 4 vCPUs (AMD EPYC)."]}}